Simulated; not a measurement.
{"title": "Dissociative adsorption, on bare GaN(10-10): AlMe₃ monomer dissociates at its bond to Me", "sort": "dissociative adsorption", "process": "Steps of this sort occur in chemical vapour and atomic layer deposition. These molecules and this surface are one of many combinations that were calculated for comparison, and need not be a working process.", "equation": "AlMe₃ → AlMe₂* + Me*", "notation": "A star marks what is bound to the surface. Me is methyl. AlMe₃ arrives as a monomer. Such compounds can form dimers or chains, and the energies leave out what it takes to part those.", "surface": "bare GaN(10-10)", "molecules": ["AlMe₃, trimethylaluminium (TMA)"], "series": [{"series": "on several surfaces: AlMe₃ monomer dissociates at its bond to Me", "what_changes": "the surface", "here": "bare GaN(10-10)"}, {"series": "on bare GaN(10-10): MMe₃ dissociates at its bond to Me", "what_changes": "the central atom M", "here": "Al (monomer)"}], "method": {"slab": "The slab was cut from the bulk crystal, with 4 bilayers and a bare, relaxed back. The lowest 2 are held. The cell has r²SCAN+rVV10's own lattice constants. For this record DFT relaxed all but the 48 held atoms of the slab's 96 (Ga₄₈N₄₈), in a periodic cell of 10.85 by 10.35 Å at 118° (0.99 nm²) that is 27.5 Å high. Any DFT that went into making the slab beforehand, as for its lattice constants, was done in our DFT code, another plane-wave PAW code.", "dft": "Plane-wave PAW DFT in VASP 6.6.1, with a cutoff of 500 eV, the Γ point alone, Gaussian smearing of 0.01 eV and a dipole correction. Each gas is one molecule in a box, at the same cutoff. The PAW datasets are VASP's Al, C_GW_new, Ga_d, H_GW and N_GW_new, whose projectors are applied in real space on slabs. Structures were converged on r²SCAN+rVV10's own forces, to 0.03 eV/Å unless a doubt says otherwise, by our optimiser, in which a learned potential only chooses the next point. Each energy is then a single point from a fresh start, with its total moment held at a whole number. Where a closed shell on a slab had orbitals that polarise easily, or a narrow gap, a start with opposed moments was tried too, and a triplet if that won, if the gap was narrow or, in r²SCAN+rVV10, if one atom had filled and empty levels close together. A molecule with a small gap was tried at other total moments. Other methods began from r²SCAN+rVV10's moments, and on a slab kept an open shell's total. The lowest state is given, and that search can miss a lower one. The values in HSE06-D3(BJ), rev-vdW-DF2 and RPBE are such single points on r²SCAN+rVV10's structures, and not those methods' own minima or saddles. RPBE has no dispersion term, so can put a state that dispersion binds, as it does a large adsorbed molecule, far too high. Short launches in RPBE start each run, seed its spins, and print the charges of r²SCAN+rVV10's orbitals, which they then hold still. Their energies and forces, of which VASP can warn, aren't used.", "search": "Paths were searched with the potential PET-MAD (PET-MAD-S 1.6, learned from r²SCAN without spin), with D3(BJ) added. From 8 choices of reacting atoms it relaxed 243 poses with the bonds half made, tried to climb from 42 of them to saddles, and drove the bonds from 20 other starts, and found 16 paths, repeats included. The choices were of these sorts: with the molecule's Al brought to an N atom bonded to three Ga, and its C to a Ga atom bonded to three N, across the bond between those; with the molecule's Al brought to an N atom bonded to three Ga, and its C to a Ga atom bonded to three N; with the molecule's Al brought to an N atom bonded to four Ga, and its C to a Ga atom bonded to three N, across the bond between those. A second learned potential made 91 further searches for saddles and relaxed 200 poses of the adsorbed gas. One of the lowest paths was then tried in DFT. A lower path, or another reaction altogether, may exist. Any barrier between the gas and the path's start wasn't searched for in DFT.", "zero_point_terms": "They are harmonic, from the vibrations of 19 atoms at and around the reacting bonds, with all the others held. Each is for r²SCAN+rVV10's own states, and needn't suit a method whose value is between others. DFT's are from central differences of 0.03 Å, which soften the turning of an X–H, so that a free H₂'s or HF's reads up to about 200i cm⁻¹. "}, "known_errors": ["This sort of step missed our check against measurements. Against 2 measured activation energies of water's and methanol's sticking on Si(001), with zero-point terms added, r²SCAN+rVV10 was off by 0.45 eV on average (123% of their mean size), and too low in each. On the same structures the error was 0.27 eV (74%) in HSE06-D3(BJ), 0.33 eV (92%) in rev-vdW-DF2, 0.15 eV (40%) in RPBE. An apparent activation energy of sticking is only a rough measure of the saddle's energy from the gas. No precursor was checked. These checks, and any counts of repeated searches, are from calculations in our DFT code, another code. On our DFT code's structures for 81 cases, VASP's barriers and energies differed from that code's by a mean 0.016 eV in r²SCAN+rVV10 (1.4% of their mean size), by 0.009 eV or less in HSE06-D3(BJ) and RPBE (under 1%), and by 0.031 eV in rev-vdW-DF2 (3%). In the 38 quickest of 64 cases that were repeated whole, r²SCAN+rVV10's values differed by a median 0.013 eV (1%). But three of those searches ended with another path or site, and had values up to fourfold, or 1.5 eV, apart.", "In 97 random steps of this kind, searched with one potential, a second search with twice the tries found a path more than 0.1 eV lower, or one with no barrier, in 16, where barriers averaged 0.9 eV. Three slower ones hadn't ended, and neither search can find a mechanism that wasn't among its routes.", "In our DFT code, a finer k-mesh moved barriers and reaction energies by under 0.01 eV on average (under 1%), and by 0.17 eV at most.", "Energies are electronic ones, extrapolated to no smearing, with no zero-point, thermal or entropy terms and no spin–orbit coupling. They hold for this slab and coverage, and the slab's size wasn't varied for this case."], "doubts": ["Some of these results are doubtful; see the notes after them."], "reacting_bonds": {"site_and_mechanism": "with the molecule's Al brought to an N atom bonded to three Ga, and its C to a Ga atom bonded to three N, across the bond between those", "bonds_to_form": ["Al97–N93", "C98–Ga87"], "bonds_to_break": ["Al97–C98"], "bonds_free_to_break_or_stay": ["N93–Ga87"]}, "outcome": "No barrier was found along this path. DFT followed it downhill to the reacted state. It starts 0.51 eV below the reactants apart, with the gas's nearest atom 3.3 Å from one of the surface's. The gas can also stay whole, as the adsorbed complex, and the barrier from that is unknown.", "values": [{"quantity": "barrier from the path's start to its end", "definition": "No saddle was found, in r²SCAN+rVV10. The other methods didn't test that.", "eV": {"r²SCAN+rVV10": 0.0}}, {"quantity": "adsorption energy", "definition": "The energy of the adsorbed complex less that of the reactants apart. It's negative where the gas binds, before it reacts. Only places near the reacting sites were searched.", "eV": {"r²SCAN+rVV10": -2.17, "HSE06-D3(BJ)": -2.29, "rev-vdW-DF2": -1.83, "RPBE": -0.59}, "agreement": "The slab's 3 methods with dispersion agree on the sign, and span 0.46 eV, or 21% of r²SCAN+rVV10's value. RPBE, without dispersion, has the same sign as r²SCAN+rVV10.", "zero_point_term_to_add_eV": {"r²SCAN+rVV10": 0.03}}, {"quantity": "reaction energy", "definition": "The energy of the path's end less that of the reactants apart. It's negative where the step releases energy. The product is the minimum in which this path ends, and may not be the lowest.", "eV": {"r²SCAN+rVV10": -2.92, "HSE06-D3(BJ)": -3.06, "rev-vdW-DF2": -2.62, "RPBE": -1.52}, "agreement": "The slab's 3 methods with dispersion agree on the sign, and span 0.44 eV, or 15% of r²SCAN+rVV10's value. RPBE, without dispersion, has the same sign as r²SCAN+rVV10.", "zero_point_term_to_add_eV": {"r²SCAN+rVV10": 0.07}}, {"quantity": "reaction energy to the lowest product found", "definition": "The same equation's energy, to the lowest product of a separate search over sites and conformers, which a learned potential proposed and DFT relaxed. No path to that product was calculated. This case's series take this value. Its route or site, before it relaxed: with the molecule's Al brought to an N atom bonded to three Ga, and its C to a Ga atom bonded to three N, across the bond between those. In it Ga87 is bonded to C102, N93, N83 and N81; N93 is bonded to Ga76, Ga78, Ga87 and Al97; Al97 is bonded to C106, C98, N91 and N93; C102 is bonded to H104, H105, H103 and Ga87.", "eV": {"r²SCAN+rVV10": -3.24, "HSE06-D3(BJ)": -3.31, "rev-vdW-DF2": -2.9, "RPBE": -1.69}, "agreement": "The slab's 3 methods with dispersion agree on the sign, and span 0.41 eV, or 13% of r²SCAN+rVV10's value. RPBE, without dispersion, has the same sign as r²SCAN+rVV10."}], "notes": ["HSE06-D3(BJ)'s exact exchange is on VASP's coarser grid (PRECFOCK = Fast). "], "states": {"about": "All of these are r²SCAN+rVV10's, unless a key names another method. An atom's number is its place in the cell, and a bonded neighbour is any atom within about 1.3 times the sum of the covalent radii, which at a saddle can be a mere contact. Energies count from the surface before the step, with any arriving gas far away. A slab's gap and edges are those of the whole thin slab at its k-points, surface states and underside included, so they aren't the material's own. Where a molecule has no bound empty level, its LUMO is a state of its box. The dipole is the whole cell's, and is positive where its positive end is on top. Bader's charges are from VASP's smooth valence density, in basins that critic2 found, and in tests lay up to 0.23 e from those of our DFT code (about 6% of Si's, and 10% of H's). ", "in_order": [{"state": "the surface before the step", "is": "a minimum", "lengths_Å": {"N93–Ga87": 1.81}, "bonded_neighbours_Å": {"Ga87": "N93 1.81, N83 1.90, N81 1.90", "N93": "Ga87 1.81, Ga76 1.89, Ga78 1.89"}, "bader_charges_e": {"Ga87": 1.5, "N93": -1.53}, "gap_eV": {"r²SCAN+rVV10": 1.91, "HSE06-D3(BJ)": 2.82}, "band_edges_from_the_vacuum_eV": {"r²SCAN+rVV10": {"highest_filled": -5.87, "lowest_empty": -3.95}, "HSE06-D3(BJ)": {"highest_filled": -6.3, "lowest_empty": -3.49}}, "dipole_e_Å": -0.01}, {"state": "the arriving gas", "is": "a molecule of AlC₃H₉", "lengths_Å": {"Al97–C98": 1.95}, "bonded_neighbours_Å": {"Al97": "C102 1.95, C98 1.95, C106 1.95", "C98": "H101 1.09, H100 1.10, H99 1.10, Al97 1.95"}, "bader_charges_e": {"Al97": 2.25, "C98": -0.64}, "homo_lumo_gap_eV": {"r²SCAN+rVV10": 5.73, "HSE06-D3(BJ)": 6.39}}, {"state": "the adsorbed complex", "is": "a minimum off the path, the lowest that was found with the gas whole and none of the step's bonds parted, which may lie at another site", "energy_eV": -2.17, "lengths_Å": {"Al97–C98": 2.01, "Al97–N91": 1.96, "Al97–Ga74": 3.19}, "bonded_neighbours_Å": {"Ga74": "N96 1.88, N91 1.93, N80 1.93, N67 1.99", "N91": "Ga85 1.87, Ga74 1.93, Ga76 1.93, Al97 1.96", "Al97": "N91 1.96, C106 2.00, C102 2.01, C98 2.01", "C98": "H101 1.10, H100 1.10, H99 1.10, Al97 2.01"}, "bader_charges_e": {"Ga74": 1.64, "N91": -1.74, "Al97": 2.32, "C98": -0.71, "sum over the atoms from the gas": 0.04}, "gap_eV": {"r²SCAN+rVV10": 1.98, "HSE06-D3(BJ)": 2.89}, "dipole_e_Å": -0.13, "other_bonds_since_the_reactants": "N91–Al97 formed"}, {"state": "the path's start", "is": "no minimum, but the point from which DFT's free relaxation began, as the potential's search placed it", "energy_eV": -0.51, "lengths_Å": {"Al97–N93": 3.53, "C98–Ga87": 3.55, "Al97–C98": 1.97, "N93–Ga87": 1.82}}, {"state": "the path's end", "is": "a minimum", "energy_eV": -2.92, "lengths_Å": {"Al97–N93": 1.86, "C98–Ga87": 2.0, "Al97–C98": 2.72, "N93–Ga87": 1.99}, "bonded_neighbours_Å": {"Ga87": "N81 1.96, N83 1.96, N93 1.99, C98 2.00", "N93": "Al97 1.86, Ga76 1.92, Ga78 1.93, Ga87 1.99", "Al97": "N93 1.86, C102 1.95, C106 1.95", "C98": "H101 1.09, H100 1.09, H99 1.11, Ga87 2.00"}, "bader_charges_e": {"Ga87": 1.53, "N93": -1.85, "Al97": 2.29, "C98": -0.45, "sum over the atoms from the gas": 0.34}, "gap_eV": {"r²SCAN+rVV10": 1.98, "HSE06-D3(BJ)": 2.89}, "dipole_e_Å": 0.06}]}, "structures": {"about": "Positions in Å of the reacting groups and the atoms that hold them, with the vacuum along +z. The slab is periodic in its plane, so two bonded atoms may be printed a cell apart. The minima and saddles are r²SCAN+rVV10's.", "the path's start": "Ga76 2.82 1.50 14.37; Ga78 5.59 3.01 14.36; N81 4.35 -1.33 14.26; N83 7.14 0.18 14.26; Ga87 5.36 0.13 14.93; N93 4.50 1.72 15.22; Al97 5.39 1.45 18.62; C98 6.37 -0.23 18.31; H99 6.85 -0.43 19.28; H100 7.21 -0.22 17.60; H101 5.76 -1.11 18.10; C102 3.55 1.34 19.26; H103 3.18 0.31 19.31; H104 2.85 1.90 18.64; H105 3.47 1.76 20.27; C106 6.41 3.10 18.87; H107 6.25 3.47 19.89; H108 7.49 2.96 18.74; H109 6.12 3.90 18.19", "the path's end": "Ga76 2.79 1.49 14.29; Ga78 5.60 3.02 14.30; N81 4.35 -1.30 14.27; N83 7.10 0.19 14.25; Ga87 5.43 0.00 15.26; N93 4.47 1.74 15.20; Al97 4.33 1.99 17.04; C98 5.74 -0.33 17.21; H99 5.96 0.55 17.84; H100 6.64 -0.94 17.27; H101 4.93 -0.88 17.68; C102 2.82 1.30 18.04; H103 2.41 0.36 17.67; H104 1.99 2.03 17.99; H105 3.07 1.20 19.10; C106 5.32 3.49 17.81; H107 5.28 3.48 18.91; H108 6.36 3.55 17.49; H109 4.85 4.44 17.51"}, "notes_on_the_results": {"doubts": ["Off the path, the search met a minimum at -2.49 eV in r²SCAN+rVV10, in which bonds have already changed (Al97–C102 parted). So there may be an easier way, and no value counts from it."]}, "run_times": ["search for the step's paths with the learned potential PET-MAD and D3(BJ) (109 atoms): 3,578 s on 16 vCPUs (Intel Xeon).", "first guesses at the step's saddles with the learned potential PET-MAD and D3(BJ) (109 atoms): 297 s on 16 vCPUs (Intel Xeon).", "searches for saddles and their ends with a learned potential, and not DFT, 2 runs (109 atoms): 19 to 245 s each on one shared H100.", "relaxations with a learned potential, and not DFT, 2 runs (109 atoms): 30 to 78 s each on one shared H100.", "checks of the proposed structures with the learned potential PET-MAD and D3(BJ), 2 runs (109 atoms): 16 to 92 s each on 8 vCPUs (AMD EPYC).", "r²SCAN+rVV10 relaxation in VASP, with the learned potential PET-MAD choosing the steps, 9 runs (96 to 109 atoms): 436 to 720 s each on 32 vCPUs (AMD EPYC, Intel Xeon).", "r²SCAN+rVV10 single point in VASP, after a rough start in RPBE, 11 runs (96 to 109 atoms): 310 to 450 s each on 32 vCPUs (AMD EPYC, Intel Xeon).", "r²SCAN+rVV10 relaxation of a molecule in VASP, with the learned potential PET-MAD choosing the steps (13 atoms): 1,055 s on 8 vCPUs (AMD EPYC).", "r²SCAN+rVV10 single point of a molecule in VASP, after a rough start in RPBE (13 atoms): 161 s on 8 vCPUs (AMD EPYC).", "r²SCAN+rVV10 search for saddles and their ends in VASP, with the learned potential PET-MAD choosing the steps (109 atoms): 2,201 s on 32 vCPUs (AMD EPYC).", "search for the lowest product with the learned potential PET-MAD and D3(BJ) (109 atoms): 345 s on 16 vCPUs (AMD EPYC).", "rev-vdW-DF2 single point in VASP, after a rough start in RPBE, 4 runs (96 to 109 atoms): 262 to 588 s each on 16 vCPUs (AMD EPYC, Intel Xeon).", "RPBE single point in VASP, after a rough start in RPBE, 4 runs (96 to 109 atoms): 254 to 535 s each on 16 vCPUs (AMD EPYC, Intel Xeon).", "HSE06-D3(BJ) single point in VASP, after a rough start in RPBE, 4 runs (96 to 109 atoms): 864 to 1,547 s each on 32 vCPUs (AMD EPYC).", "rev-vdW-DF2 single point of a molecule in VASP, after a rough start in RPBE (13 atoms): 67 s on 8 vCPUs (AMD EPYC).", "RPBE single point of a molecule in VASP, after a rough start in RPBE (13 atoms): 40 s on 8 vCPUs (AMD EPYC).", "HSE06-D3(BJ) single point of a molecule in VASP, after a rough start in RPBE (13 atoms): 89 s on 8 vCPUs (AMD EPYC).", "r²SCAN+rVV10 force constants by finite differences in VASP, 3 runs (96 to 109 atoms): 4,358 to 12,660 s each on 32 vCPUs (AMD EPYC, Intel Xeon).", "r²SCAN+rVV10 force constants by finite differences in VASP (13 atoms): 3,906 s on 8 vCPUs (AMD EPYC)."]}